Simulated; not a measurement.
{"formula": "Zr2PdSb3", "space_group": "P-4m2", "property": "electric field gradients and quadrupole couplings", "method": {"name": "r²SCAN", "program": "our DFT code", "known_error": "In our tests on 74 crystals, 83 quadrupole couplings of various elements lay typically 10% from the measured ones, and within 25% four times in five, though small ones can be far off."}, "notes": ["The gradients are for atoms at rest. Vzz is the tensor's principal value of largest size. A coupling is the size of eQVzz/h, for the isotope's tabulated quadrupole moment Q (Stone, IAEA, INDC(NDS)-0833, 2021). A site's number counts its element's sites in the structure's order.", "Spin–orbit coupling is left out, which can move the gradients at and beside Sb. In our tests it moved some heavy elements' by next to nothing, and Bi's in Bi₂Se₃ by over half.", "The gradient at Pd is what is left of large parts that cancel. In our repeats of gradients over 0.3 × 10²¹ V/m² that passed our other checks, our DFT code's and VASP's sizes differed by over a quarter at 3 of 36 sites of Pd and 12 of 55 of Pt."], "caution": "Some of these results are doubtful; see the notes after them.", "structure": {"cell": {"a": 3.949, "c": 8.665}, "sites": [["Zr", "2g", 0, 0.5, 0.2622], ["Pd", "1a", 0, 0, 0], ["Sb", "1b", 0.5, 0.5, 0], ["Sb", "2g", 0, 0.5, 0.6195]], "relaxed_in": "r²SCAN", "starting_structure": "a calculated one from the Materials Project"}, "values": {"sites": {"Zr": {"Vzz_1e21_V_per_m2": -1.56, "asymmetry": 0.45, "isotope": "91Zr", "quadrupole_coupling_size_MHz": 6.65, "highest_NQR_line_MHz": 1.92}, "Pd": {"Vzz_1e21_V_per_m2": 9.76, "asymmetry": 0.0, "isotope": "105Pd", "quadrupole_coupling_size_MHz": 156, "highest_NQR_line_MHz": 46.7}, "Sb1": {"Vzz_1e21_V_per_m2": -18.8, "asymmetry": 0.0, "Vzz_axis": "along c", "isotope": "121Sb", "quadrupole_coupling_size_MHz": 246, "highest_NQR_line_MHz": 73.9}, "Sb2": {"Vzz_1e21_V_per_m2": 5.94, "asymmetry": 0.74, "Vzz_axis": "along c (towards a neighbouring Zr)", "isotope": "121Sb", "quadrupole_coupling_size_MHz": 78.0, "highest_NQR_line_MHz": 21.5}}}, "ground_state": {"method": "r²SCAN", "program": "our DFT code", "energy_above_hull_meV_per_atom": 87, "magnetic_order": "none"}, "notes_on_the_results": {"notes": ["By Löwdin's projections, Sb1's p orbital along the axis of Vzz holds 1.28 electrons, and the two across it 1.15 each on average; Sb2's p orbital along the axis of Vzz holds 1.18 electrons, and the two across it 1.21 each on average. These counts move charge from anions to cations, so they compare only between sites with like neighbours, and to about 0.03 electron. In our tests an imbalance of under 0.2 electron followed the gradient poorly.", "At Zr and Pd, a coarser mesh of k-points may change the gradient by up to a quarter, or by 0.04 × 10²¹ V/m² where it is small."]}, "run_times": {"this_property": ["Our DFT code, r²SCAN single point with electric field gradients (6 atoms, 2,904 k-points): 14 s on 16 vCPUs (AMD EPYC).", "Our DFT code, r²SCAN single point with electric field gradients (6 atoms, 1,280 k-points): 24 s on 4 vCPUs (AMD EPYC).", "Our DFT code, r²SCAN single point (6 atoms, 648 k-points): 15 s on 4 vCPUs (AMD EPYC).", "Together these used 6.3 vCPU-minutes."]}}